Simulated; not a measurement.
{"formula": "Eu3Ag2", "space_group": "P4/mbm", "property": "surface energy and work function", "of": {"face": "(3 1 0)", "termination": "Ag, with 2 Eu at 0.23 Å beneath it as cut"}, "method": {"name": "r²SCAN on a slab", "program": "dft", "known_error": "In our r²SCAN tests on four faces of Fe and Ni, work functions were 0.25 to 1.0 eV too low, and Fe's mean surface energy matched measurement; other magnets' are untested."}, "notes": ["The slab was started in the crystal's magnetic order, and no other was tried at the face.", "The surface stress is rough: in our test on one face of a metal, it went from 0.8 to 1.9 N/m with the mesh and the thickness.", "The moments are sizes, for each element's outermost atoms, however deep those lie. Each is within a sphere whose radius is about 0.4 of its atom's shortest bond, so a change in that bond at the face changes the value by that alone.", "The cut breaks 15.6 Eu–Ag (3.28 to 3.33 Å), 10.4 Eu–Eu (3.81 Å) and 1.7 Ag–Ag (2.92 Å) bonds per nm², for the two new faces together.", "The slab is bare and stoichiometric. A learned potential (PET-OMat) chose its cut and starting positions, from which r²SCAN relaxed it. A reconstruction may have been missed, and no other thickness was tried.", "The remaining notes are on the crystal's structure and ground state.", "r²SCAN puts Eu's filled 4f levels too high, which narrows the gap of a compound of divalent Eu or closes it, and its volume can be 5% too small.", "r²SCAN can choose the wrong magnetic order in a metal."], "caution": "The crystal's structure or ground state is in some doubt; see the notes after the results.", "structure": {"cell": {"a": 8.396, "c": 4.357}, "sites": [["Eu", "2a", 0, 0, 0], ["Eu", "4h", 0.1662, 0.6662, 0.5], ["Ag", "4g", 0.377, 0.877, 0]], "relaxed_in": "r²SCAN", "starting_structure": "a measured one from the Crystallography Open Database", "slab": {"atoms": 40, "thickness_A": 10.6, "surface_cell": {"a": 4.36, "b": 26.55, "gamma": 90.0}}}, "values": {"surface_energy_J_per_m2": 0.65, "work_function_eV": 2.79, "tensile_surface_stress_averaged_over_directions_N_per_m": 0.3, "outer_atoms_move_out_from_slab_middle_A": {"Ag": -0.29}, "moment_within_spheres_of_topmost_atoms_μB": {"Eu": 6.99}, "their_moment_within_spheres_in_the_crystal_μB": {"Eu": 6.95}}, "ground_state": {"method": "r²SCAN", "program": "dft", "energy_above_hull_meV_per_atom": 2, "magnetic_order": "ferromagnetic"}, "notes_on_the_results": {"notes": ["The remaining notes are on the crystal's structure and ground state.", "Learned potentials relaxed some other structures of this formula and put them higher, and DFT didn't calculate them, so one may still be lower."]}, "run_times": {"this_property": ["The learned potential PET-OMat, first guess at the structure, which DFT may not use (10 atoms): 8 s on 4 vCPUs (Intel Xeon).", "The learned potential PET-OMat, screening and relaxations of candidate slabs, 3 runs (at most 96 atoms): from 31 s (1 face) to 3.3 min (11 faces) on 16 vCPUs (AMD EPYC), summing to 4.4 min.", "r²SCAN relaxation in a fixed cell, 5 runs (spin-polarised, cell with vacuum): from 2.2 min (20 atoms, 36 k-points, 4 steps) to 7.2 min (40 atoms, 18 k-points, 4 steps) on 16 vCPUs (Intel Xeon), summing to 23 min.", "r²SCAN single point, 9 runs (spin-polarised): from 43 s (10 atoms, 728 k-points) to 8.9 min (40 atoms, 39 k-points, cell with vacuum) on 16 vCPUs, summing to 39 min.", "Together these used 18 vCPU-hours.", "These runs were for 5 cuts of its faces together."]}}